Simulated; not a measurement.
{"formula": "CsMg2Zn2P3", "space_group": "P-4m2", "property": "effective masses", "method": {"name": "r²SCAN without spin–orbit coupling or phonons, as the bare bands' conductivity masses, averaged over each edge's carriers at 300 K", "program": "The DFT code and BoltzTraP2 26.3.1", "known_error": "In our tests against HSE06 with spin–orbit coupling, r²SCAN's mean masses were 8% off for the electrons of 12 semiconductors and 13% off for the holes of nine, which were mostly too light."}, "notes": ["A carrier's mass is the harmonic mean over directions.", "The distance to the next band is the least at one k-point, among the states within 0.1 eV of the edge.", "Coordinates of k are in the reciprocal axes of the conventional cell.", "The remaining notes are on the crystal's structure and ground state.", "The gap in r²SCAN is typically 20 to 30% too narrow, by our tests."], "values": {"electron_mass_mₑ": 0.38, "electron_masses_by_direction_mₑ": {"in the ab plane": 0.35, "along c": 0.46}, "electron_density_of_states_mass_mₑ": 0.37, "effective_density_of_conduction_states_at_300_K_per_cm3": 5.7e+18, "conduction_bottom_at": "M", "distance_to_the_next_conduction_band_eV": 1.08, "hole_mass_mₑ": 1.3, "hole_masses_by_direction_mₑ": {"in the ab plane": 1.7, "along c": 0.93}, "hole_density_of_states_mass_mₑ": 2.6, "effective_density_of_valence_states_at_300_K_per_cm3": 1.1e+20, "valence_top_at": "near k = (0.05, 0.03, 0)", "distance_to_the_next_valence_band_eV": 0.0}, "structure": {"cell": {"a": 4.195, "c": 10.509}, "sites": [["Cs", "1a", 0, 0, 0], ["Mg", "2g", 0, 0.5, 0.3537], ["Zn", "2g", 0, 0.5, 0.6595], ["P", "1d", 0, 0, 0.5], ["P", "2f", 0.5, 0.5, 0.2254]], "relaxed_in": "r²SCAN", "starting_structure": "a calculated one from the Open Quantum Materials Database"}, "ground_state": {"method": "r²SCAN", "program": "dft", "energy_above_hull_meV_per_atom": 6, "magnetic_order": "none"}, "notes_on_the_results": {"notes": ["The remaining notes are on the crystal's structure and ground state.", "The crystal lies 6 meV per atom above another structure of this formula, one from OQMD in space group Pmmm."]}, "run_times": {"this_property": ["r²SCAN single point with band energies, 2 runs (8 atoms, 64 k-points): 9 s (bands at 1 k-point) and 14 s (bands at 40 k-points) on 4 vCPUs (Intel Xeon).", "r²SCAN single point with band energies, 5 runs (8 atoms, 64 k-points): from 12 s (bands at 247 k-points) to 15 s (bands at 320 k-points) on 16 vCPUs (Intel Xeon), summing to 68 s.", "BoltzTraP2, band interpolation and Boltzmann transport (8 atoms, 5 bands, 671 irreducible k-points): 20 s on 4 vCPUs (AMD EPYC).", "Together these used 21 vCPU-minutes."]}}